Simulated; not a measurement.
{"property": "adsorption energy", "adsorbate": "WCl5", "adsorbate_name": "tungsten pentachloride", "adsorbate_formula": "Cl5W", "surface": "bare MgO(100)", "series": ["Adsorption of compounds of W on bare MgO(100), changing the ligands", "Adsorption of the compounds MCl5 on bare MgO(100), changing the central atom M", "Adsorption of WCl5 on bare oxides, changing the oxide"], "definition": "The energy of the slab with one adsorbate, less those of the relaxed clean slab and the free adsorbate, so that a negative one means binding. It has no zero-point, thermal or spin–orbit term.", "method": "Plane-wave PAW DFT, with a dipole correction and Gaussian smearing of 0.01 eV, extrapolated to none. r²SCAN+rVV10 relaxed the slabs at a cutoff of 570 eV with the Γ point. rev-vdW-DF2, RPBE-D3, HSE06-D3 and ωB97M-V are self-consistent single points on those structures, at 510 eV (570 for ωB97M-V). D3 is the dftd3 library's, with zero damping for RPBE and Becke–Johnson damping for HSE06. The free adsorbate is in a box, at Γ. The DFT code's cutoffs are the middle of a smooth edge, and its single points have its search for lower electronic states. Its runs with the adsorbate are spin-polarised, with the total moment held.", "slab": "The slab was cut from the bulk crystal, with 3 planes, of which the lowest is held. Its back is bare and relaxed. Its cell has 48 Mg and 48 O, and one adsorbate on one side, which is 0.71 per nm².", "search": "The learned potential PET-MAD with D3 and another learned potential proposed poses from 208 starts and 48 further moves. DFT took a few steps in 9 trials, and went on to relax 2. The search was for the whole molecule, and didn't look for its reactions, whose products may lie much lower. Starts were put in contact, so a barrier may lie between the gas and a structure here.", "known_errors": "Against 25 measured energies of small molecules on bare MgO, TiO₂ and ZnO, r²SCAN+rVV10 passed our check. It missed them by 0.12 eV on average (20% of their mean), always binding too strongly, and changes between like cases by 0.08 eV (23%). The other methods' errors in the energies were 9% in rev-vdW-DF2, 17% in RPBE-D3, 24% in HSE06-D3 and 19% in ωB97M-V. None of those adsorbates had Cl or W, so this case counts as unchecked. In 76 adsorptions of molecules on silicon and, less often, its oxide and nitride, mostly weak ones, the mean differences from our values corrected to CCSD(T) were 8% (0.05 eV) for r²SCAN+rVV10, 10% for rev-vdW-DF2, 12% for ωB97M-V, 15% for RPBE-D3 and 17% for HSE06-D3. In 70 random cases, two searches that were at least as thorough as this one differed by over 0.05 eV in five (by up to 1.2 eV, or about 50%), and in a sixth only one of them found a minimum with the molecule whole. So a lower structure is missed in a few per cent or more. In 25 cases, 1.3 to 2 times the area moved the energy by 0.02 eV on average (1%), and 0.19 at most. In 27 cases on nine crystalline faces, a slab half as thick again moved it by 0.01 eV on average (1%) and 0.08 at most, but on rutile TiO₂(110) the thickness moved it by up to 0.3 eV (12%).", "adsorption_energy_eV": {"r²SCAN+rVV10": -3.06, "rev-vdW-DF2": -2.61, "RPBE-D3": -2.8, "HSE06-D3": -3.52, "ωB97M-V": -3.19}, "agreement": "The 5 functionals agree on the sign. They span 0.91 eV, or 30% of r²SCAN+rVV10's value.", "in_r²SCAN+rVV10": {"geometry": {"about": "A bond here is a distance within 0.4 Å of the sum of two covalent radii, or 0.3 Å with H.", "binding": "Its W is bonded to 1 O of the surface; 4 of its Cl are each bonded to 1 Mg of the surface. Within the slab 1 Mg–O bond opened.", "bonds_to_the_surface": {"adsorbate W (which had bonds to 5 Cl) to surface O (which had bonds to 5 Mg)": {"ang": [1.87], "bond_index_ICOBI": [1.15]}, "adsorbate Cl (which had bonds to 1 W) to surface Mg (which had bonds to 5 O)": {"ang": [2.57, 2.57, 2.57, 2.57], "bond_index_ICOBI": [0.1, 0.1, 0.1, 0.1]}}, "height_of_its_lowest_W_over_the_outermost_Mg_and_O_ang": 2.61, "its_most_changed_bonds_free_and_adsorbed_ang": {"W–Cl": [[2.225, 2.382], [2.234, 2.382], [2.309, 2.382], [2.31, 2.382]]}, "largest_move_in_the_slab_but_for_H_ang": {"O": 0.75}, "shortest_distance_to_its_periodic_images_ang": 8.5}, "parts_of_the_energy_eV": {"straining_the_slab": 2.04, "straining_the_adsorbate": 1.36, "joining_the_two_in_those_shapes": -6.46}, "rVV10's_term_within_the_whole_eV": -0.52, "bader_charges_e": {"net_on_the_adsorbate's_atoms": -0.58, "at_its_closest_bonds_before_and_after": {"adsorbate W (which had bonds to 5 Cl)": [2.25, 2.43], "surface O (which had bonds to 5 Mg)": [-1.74, -1.34], "adsorbate Cl (which had bonds to 1 W)": [-0.42, -0.63], "surface Mg (which had bonds to 5 O)": [1.74, 1.75]}}, "dipole_of_the_free_adsorbate_debye": 0.58, "shift_of_the_vacuum_level_on_adsorption_eV": 1.32, "moments_muB": {"free_adsorbate": 1.0, "clean_slab": 0.0, "slab_with_the_adsorbate": 1.0, "of_which_on_the_adsorbate_by_hirshfeld": 1.02}, "vibrations": {"about": "Harmonic and unscaled. The slab is fixed but for atoms bonded to the adsorbate (unless 6.5 or more times as heavy as their partner), so some modes are partly the slab's. The zero-point change is with all of it fixed. The adsorbed list has only modes with over 12% of their kinetic energy on the adsorbate, so it may lack the W–O and Mg–Cl stretching against the surface, in which mostly the slab's lighter atom moves. Modes against the surface are rough, and those under 100 cm⁻¹ aren't listed.", "free_per_cm": [420, 410, 390, 362, 335, 188, 169, 166, 143, 108], "adsorbed_per_cm": [408, 362, 328, 328, 327, 306, 299, 261, 259, 259, 200, 176, 176, 165, 150, 138, 138], "change_of_zero_point_energy_on_adsorption_eV": 0.03}, "structure": {"about": "In Å, from the slab's nearest atom, with z along the outward normal.", "cell_ang": [[11.866, 0.0, 0.0], [0.0, 11.866, 0.0], [0.0, 0.0, 25.0]], "adsorbate": ["W 0.00 0.00 1.87", "Cl -1.68 -1.69 1.90", "Cl -1.68 1.68 1.90", "Cl 1.68 1.68 1.90", "Cl 0.00 0.00 4.16", "Cl 1.69 -1.68 1.90"], "nearest_atoms_of_the_slab": ["O 0.00 0.00 0.00", "Mg 1.60 1.60 -0.67", "Mg 1.60 -1.60 -0.67", "Mg -1.60 1.60 -0.67", "Mg -1.60 -1.60 -0.67", "O 3.01 -3.01 -0.79", "O 3.01 3.01 -0.79", "O -3.01 3.01 -0.79", "O -3.01 -3.01 -0.79", "O 2.95 0.00 -0.78", "O 0.00 2.95 -0.78", "O 0.00 -2.95 -0.78", "O -2.95 0.00 -0.78", "Mg 4.47 -1.49 -0.79", "Mg 1.49 4.47 -0.79", "Mg -1.49 -4.47 -0.79", "Mg -4.47 1.49 -0.79", "Mg 4.47 1.49 -0.79", "Mg 1.49 -4.47 -0.79", "Mg -1.49 4.47 -0.79", "Mg -4.47 -1.49 -0.79", "Mg 0.00 0.00 -2.98"]}}, "orbital_levels_from_the_vacuum_eV": {"about": "A thin slab's edges differ from a thick crystal's, and may be those of either face. An empty level within 1.2 eV of the vacuum is left out.", "r²SCAN+rVV10": {"clean_slab_over_the_whole_zone": {"highest_filled": -5.45, "lowest_empty": -1.36}, "free_adsorbate": {"highest_filled": -5.87, "lowest_empty": -5.34}, "with_the_adsorbate_on_the_mesh": {"highest_filled": -5.94, "lowest_empty": -4.83, "shares_of_those_on_the_adsorbate": [0.96, 0.83]}}, "HSE06": {"clean_slab_over_the_whole_zone": {"highest_filled": -6.1, "lowest_empty": -1.22}, "free_adsorbate": {"highest_filled": -6.64, "lowest_empty": -5.09}, "with_the_adsorbate_on_the_mesh": {"highest_filled": -6.69, "lowest_empty": -4.5, "shares_of_those_on_the_adsorbate": [0.96, 0.83]}}}, "runs_below": "They are those on the slab with its adsorbate, and any that ran out of memory. The references' had like inputs, and are left out with their warnings. The first steps were stopped after six on purpose, which the DFT code can call a failure.", "run_times": ["relaxations with a learned potential, and not DFT (102 atoms): 36 s on one shared H100.", "search for poses with the learned potential PET-MAD-S 1.6.0 and D3 (102 atoms): 1,000 s on 16 vCPUs (AMD EPYC).", "r²SCAN+rVV10 first steps from several poses in the DFT code, 3 runs (102 atoms): 131 to 1,591 s each on 8 vCPUs (AMD EPYC, Intel Xeon).", "r²SCAN+rVV10 relaxation (102 atoms): 137 s on 8 vCPUs (Intel Xeon).", "r²SCAN+rVV10 forces at displaced structures, for vibrations, in the DFT code (102 atoms): 3,129 s on 8 vCPUs (AMD EPYC).", "r²SCAN+rVV10 single point (102 atoms): 328 s on 8 vCPUs (AMD EPYC).", "rev-vdW-DF2 and RPBE single points (102 atoms): 176 s on 8 vCPUs (AMD EPYC).", "HSE06 single point (102 atoms): 2,334 s on 8 vCPUs (Intel Xeon).", "run in the DFT code that needed more memory: 801 s on 8 vCPUs (AMD EPYC).", "ωB97M-V single point (102 atoms): 1,976 s on 16 vCPUs (AMD EPYC)."]}